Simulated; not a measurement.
{"formula": "Y4Sb3", "space_group": "I-43d", "property": "plasma frequency and Fermi velocity", "method": {"name": "r²SCAN+rVV10", "program": "The DFT code and BoltzTraP2 26.3.1", "known_error": "In our tests on 28 metals, its plasma frequencies missed the measured ones by 13% in the median and were mostly too high, most of all in the magnets Fe and FeSn, at 1.7 and 2.6 times the measured."}, "notes": ["BoltzTraP2 interpolated the bands from 70 irreducible k-points. The sums over the Fermi surface are at 300 K, without spin–orbit coupling. The plasma frequency is Drude's, unscreened. All electrons are taken to have one mean free path λ, which isn't calculated. Correlations that make electrons heavier are left out.", "These are the figures of the magnetic order that is given, and can change much with that order."], "caution": "The crystal's structure or ground state is in some doubt; see the notes after the results.", "values": {"plasma_frequency_eV": 1.43, "rms_fermi_velocity_1e5_m_per_s": 1.91, "resistivity_times_mean_free_path_1e-16_ohm_m2": 51.3, "spin_polarisation_of_current_percent": 28}, "structure": {"cell": {"a": 9.19}, "sites": [["Y", "16c", 0.0724, 0.0724, 0.0724], ["Sb", "12a", 0.375, 0, 0.25]], "relaxed_in": "r²SCAN+rVV10", "starting_structure": "a calculated one from the Materials Project"}, "ground_state": {"method": "r²SCAN+rVV10", "program": "dft", "energy_above_hull_meV_per_atom": 34, "magnetic_order": "ferromagnetic"}, "notes_on_the_results": {"notes": ["The mean plasma frequency is 1.15 eV for the majority spin and 0.86 eV for the minority spin, which add in squares. In these sums the two spins have 0.19 and 0.41 states per eV and atom, with root-mean-square velocities of 2.69 and 1.40 × 10⁵ m/s. With one relaxation time, the current's spin polarisation is 28%, in favour of the majority spin.", "The remaining notes are on the crystal's structure and ground state.", "DFT often gives a metal weak moments that the real one lacks, so this one's may not be real."]}, "run_times": {"this_property": ["r²SCAN+rVV10 single point with band energies, 8 runs (14 atoms, 7×7×7 k-mesh, spin-polarised): from 23 s (bands at 16 k-points) to 2.0 min (bands at 320 k-points) on 16 vCPUs (AMD EPYC), summing to 7.7 min.", "BoltzTraP2, band interpolation and Boltzmann transport, 3 runs (14 atoms, 14 bands): from 5 s (16 irreducible k-points) to 5 s (70 irreducible k-points) on 4 vCPUs (AMD EPYC), summing to 15 s.", "Together these used 2.1 vCPU-hours."]}}